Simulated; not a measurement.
{"subject": "Diffusion of one Cu adatom on one layer of pseudomorphic Cu on Ta(110)", "series": ["Adatoms on one layer of pseudomorphic Cu on Ta(110), in which the adatom changes", "Cu adatoms on Ta(110), with a pseudomorphic cap beneath them, in which the cap changes"], "substrate": "The cell has Cu₁₆Ta₄₈ and one adatom, in 11.41 × 11.41 Å at 109°, and is 22.5 Å high. It was cut from the bcc crystal (a = 3.294 Å in r²SCAN+rVV10), with close-packed rows along x, and its lowest 32 atoms are held. The added element's arrangement is a chosen model, begun on the sites that continue the metal's own stacking, and wasn't compared with others, such as mixed, clustered or misfitted ones. The clean slab was relaxed in each semilocal method, also from one random shake, which found nothing lower by over 0.02 eV. The lowest site's slab was also relaxed without its adatom. That found nothing lower in RPBE. It ended under that clean slab, by 0.05 eV in PBEsol (with atoms moved by up to 0.5 Å). So there adsorption energies count from that reconstructed layer, which this cell's size may select, and whose arrangement the site may or may not share. The clean surface's other values, the changes from it and the names of places are of the first structure. No other reconstruction was tried, whatever the real face does.", "method": {"r²SCAN+rVV10": "Plane-wave PAW in the DFT code, with a cutoff of 450 eV (the middle of a smooth one), 3 × 3 k-points centred on Γ, Gaussian smearing of 0.15 eV extrapolated to zero, and a dipole correction. Sites and saddles were run without spin, unless a test of each found a lower magnetic state. Each site and saddle is converged to 0.03 eV/Å on DFT's own forces, and each saddle's DFT curvature along its path is negative or nearly zero, unless a doubt says otherwise. Forces had an SCF tolerance of 1e-6 eV an atom, which is looser than the default. Each energy had the default, and the program's search for lower electronic states.", "PBEsol": "Converged in the same way at its own lattice constant (-0.4%), with a cutoff of 420 eV. Its points began at r²SCAN+rVV10's, and it had no search of its own for other sites or paths.", "RPBE": "Converged in the same way at its own lattice constant (+1.4%), with a cutoff of 420 eV. r²SCAN+rVV10's points didn't give its barriers, so it had a search of its own, from those paths.", "search": "The learned potential PET-MAD-S v1.6.0, corrected to this case's 146 r²SCAN+rVV10 points, proposed the structures. From 6 unlike places it found 4 sites and traced 18 paths between sites, and 8 exchanges with one surface atom, of which DFT followed the lowest if it came within about 0.6 eV of the hops. Every energy here is DFT's, but which sites a saddle joins, and the stability of each point in other directions, rest on that corrected potential.", "left_out": "The energies have no zero-point or thermal part, and no spin–orbit coupling. The cell is neutral, and the surface has no defects but those named."}, "known_errors": ["No measurement on a strained, capped, alloyed or partly covered metal was compared. Against 87 measured barriers on flat faces, mostly of metals, r²SCAN+rVV10's median error is 26% (0.08 eV), more often too high than too low, which misses our mark of 20%. Between cases that share an adatom or a substrate and differ by over 0.1 eV, it has the right order in 169 of 186 pairs, with a mean error of 47% of the mean difference. The measurements have errors too, and those of different laboratories sometimes differ severalfold. On the 67 that all three have, the median errors are 25% in r²SCAN+rVV10, 26% in PBEsol and 19% in RPBE.", "Against 26 measured adsorption energies of metal atoms, nearly all on metals, r²SCAN+rVV10's median error is 26% (0.53 eV; always guessing the measured median gives 15%), and it binds too strongly in 21. That misses our mark of 10%.", "A harder search from other starts, begun on another potential, was made for 24 random cases of this sort. It changed none of 31 barriers by over 0.03 eV, and 2 more had a value in only one of the searches. Rearranged structures are only met by chance, and it met one over 0.1 eV below the usual search's lowest in 1 of those cases. In one its lowest site was 1.6 eV (20%) higher.", "In 15 random cases on flat metals, two more layers with a finer k-mesh and more vacuum changed barriers by a mean of 0.01 eV (2% of their mean size) and at most 0.03 eV, and adsorption energies by a mean of 0.04 eV (1% or less of their mean size) and at most 0.14 eV. In 1 case the larger cell gave no barrier. In one more the two cells' lowest sites were unlike structures, 2.8 eV apart.", "In 11 random cases on flat metals, a wider cell changed barriers by a mean of 0.01 eV (3% of their mean size) and at most 0.07 eV, and adsorption energies by a mean of 0.04 eV (1% of their mean size) and at most 0.11 eV. In one more the two cells' lowest sites were unlike structures, 1.1 eV apart."], "meanings": "An adsorption energy is from the clean slab and the free atom, and is negative where the atom binds. A barrier for hopping is the highest saddle on the lowest route that was found from the adatom's lowest site to a copy of it, less that site's energy. A structure counts as rearranged, and not as a site, if an atom of the slab has left its place, or if the adatom lies over 2 Å below where it would touch the slab from above (by covalent radii). In an exchange the adatom takes a surface atom's place, and that atom becomes the adatom. Its barrier also counts from the lowest site.", "doubts": ["Some of these results are doubtful; see the notes after them."], "energies_eV": {"barrier for hopping, in the easiest direction": {"r²SCAN+rVV10": 0.064, "PBEsol": 0.097, "RPBE": 0.067}, "barrier for hopping, in any other direction": {"r²SCAN+rVV10": 0.257, "PBEsol": 0.255, "RPBE": 0.15}, "barrier for exchange with a surface atom": {"r²SCAN+rVV10": 0.044, "PBEsol": 0.072, "RPBE": 0.041}, "adsorption energy": {"r²SCAN+rVV10": -4.052, "PBEsol": -3.956, "RPBE": -2.724}, "adsorption energy in the rearranged structure": {"r²SCAN+rVV10": -4.099}}, "agreement_between_methods": ["The barrier for hopping spans 0.033 eV among these 3 methods, or 43% of their mean size.", "The adsorption energy spans 1.328 eV among these 3 methods, or 37% of their mean size.", "Of the easiest hop and exchange, exchange is lower in r²SCAN+rVV10, PBEsol and RPBE.", "They agree on the sign of each energy that more than one of them gives."], "routes_in_r²SCAN+rVV10": {"barrier for hopping, in the easiest direction": "The route runs along [001]. On the corrected potential the route has 4 moves, of 0.4, 1.7, 1.7 and 0.4 Å, and advances by (-1.9, -2.7) Å. At its highest saddle it is mostly the surface's atoms that move.", "barrier for hopping, in any other direction": "The route runs across [001]. On the corrected potential the route has 4 moves, of 1.8, 0.4, 0.4 and 1.0 Å, and advances by (2.8, 0.0) Å.", "barrier for exchange with a surface atom": "On the corrected potential the Cu atom that is pushed out ends 3.1 Å from where the adatom was, across [001]."}, "sites_and_saddles_in_r²SCAN+rVV10": {"lowest site": {"nearest_neighbours_A": "2 Cu at 2.35, 1 Cu at 2.44, 1 Ta at 2.53, 1 Cu at 2.69, 1 Cu at 2.82, 1 Ta at 3.02", "height_over_the_clean_slab's_outermost_atom_A": 0.34, "most_displaced_atom_of_the_slab": "Cu, by 1.01 Å, with its neighbours 1 Cu at 2.35, 1 Cu at 2.44, 1 Cu at 2.51, 1 Ta at 2.61, 1 Ta at 2.62, 1 Ta at 2.91 Å", "adatom's_Bader_charge_e": -0.26, "adatom's_Hirshfeld_moment_muB": 0.0, "change_in_the_work_function_eV": 0.24, "atoms_around_the_adatom_A": "Cu 0.00 0.00 0.00; Cu -1.90 1.36 -0.20; Cu 2.29 0.50 -0.21; Cu -0.58 -2.35 -0.31; Ta 0.59 -0.85 -2.31; Cu 0.80 2.55 -0.30; Cu 1.95 -2.02 -0.27; Ta -0.49 1.83 -2.35; Ta -2.27 -0.75 -2.18; Ta 2.41 1.82 -2.41; Cu -3.22 -2.31 -0.32"}, "saddle of the hop in the easiest direction": {"energy_over_the_lowest_site_eV": 0.064, "nearest_neighbours_A": "1 Cu at 2.34, 1 Cu at 2.37, 1 Cu at 2.40, 1 Ta at 2.52", "height_over_the_clean_slab's_outermost_atom_A": 0.35, "most_displaced_atom_of_the_slab": "Cu, by 0.98 Å, with its neighbours 1 Cu at 2.34, 1 Cu at 2.41, 1 Cu at 2.47, 1 Ta at 2.60, 1 Ta at 2.70, 1 Ta at 2.83 Å", "adatom's_Bader_charge_e": -0.28, "adatom's_Hirshfeld_moment_muB": 0.0, "change_in_the_work_function_eV": 0.22, "adatom's_rough_share_of_the_motion_along_the_path": 0.01, "atoms_around_the_adatom_A": "Cu 0.00 0.00 0.00; Cu 1.87 -1.40 -0.18; Cu -2.23 -0.77 -0.29; Cu 0.36 2.35 -0.30; Ta -0.74 0.68 -2.31; Cu -2.11 1.77 -0.27; Ta 0.29 -1.97 -2.29; Ta 2.10 0.57 -2.19; Cu -0.46 -3.39 -0.35; Cu 3.00 2.11 -0.31; Ta -2.57 -2.07 -2.42"}, "saddle of the hop in another direction": {"energy_over_the_lowest_site_eV": 0.257, "nearest_neighbours_A": "2 Cu at 2.33, 2 Cu at 2.46, 1 Ta at 2.57", "height_over_the_clean_slab's_outermost_atom_A": 0.76, "most_displaced_atom_of_the_slab": "Cu, by 0.84 Å", "adatom's_Bader_charge_e": -0.26, "adatom's_Hirshfeld_moment_muB": 0.0, "change_in_the_work_function_eV": 0.24, "adatom's_rough_share_of_the_motion_along_the_path": 0.25, "atoms_around_the_adatom_A": "Cu 0.00 0.00 0.00; Cu 1.78 1.36 -0.64; Cu -1.78 -1.37 -0.64; Cu -1.97 1.29 -0.71; Cu 1.97 -1.30 -0.71; Ta 0.00 0.00 -2.57; Cu 0.36 3.56 -0.74; Cu -0.36 -3.58 -0.74; Ta -2.88 -0.02 -2.72; Ta 2.89 0.01 -2.72; Ta -1.00 2.70 -2.74; Ta 1.00 -2.71 -2.74"}, "saddle of the exchange": {"energy_over_the_lowest_site_eV": 0.044, "nearest_neighbours_A": "1 Cu at 2.36, 1 Cu at 2.48, 1 Ta at 2.53, 1 Cu at 2.53, 1 Cu at 2.61, 1 Cu at 2.64, 1 Ta at 2.83, 1 Ta at 2.93", "height_over_the_clean_slab's_outermost_atom_A": 0.08, "most_displaced_atom_of_the_slab": "Cu, by 1.78 Å, with its neighbours 1 Cu at 2.34, 1 Cu at 2.36, 1 Cu at 2.41, 1 Ta at 2.53 Å", "adatom's_Bader_charge_e": -0.31, "adatom's_Hirshfeld_moment_muB": 0.0, "change_in_the_work_function_eV": 0.22, "adatom's_rough_share_of_the_motion_along_the_path": 0.06, "atoms_around_the_adatom_A": "Cu 0.00 0.00 0.00; Cu 0.03 -2.35 0.28; Cu -1.05 2.24 -0.03; Ta 1.09 0.73 -2.15; Cu -2.34 -0.98 -0.01; Cu 1.57 2.09 -0.05; Cu 2.61 -0.41 -0.07; Ta -1.83 0.76 -2.02; Ta -0.86 -1.91 -2.05; Ta 2.00 -2.00 -2.00; Ta 0.12 3.40 -2.03; Cu -2.06 -3.50 -0.04; Cu 1.92 -3.71 0.08"}, "other site 1": {"energy_over_the_lowest_site_eV": 0.028, "nearest_neighbours_A": "1 Cu at 2.34, 2 Cu at 2.38, 1 Ta at 2.53", "height_over_the_clean_slab's_outermost_atom_A": 0.36, "most_displaced_atom_of_the_slab": "Cu, by 0.95 Å, with its neighbours 1 Cu at 2.34, 2 Cu at 2.44, 1 Ta at 2.59, 2 Ta at 2.74 Å", "adatom's_Bader_charge_e": -0.28, "adatom's_Hirshfeld_moment_muB": 0.0, "change_in_the_work_function_eV": 0.22, "atoms_around_the_adatom_A": "Cu 0.00 0.00 0.00; Cu 1.90 -1.35 -0.21; Cu 0.20 2.35 -0.31; Cu -2.15 -0.98 -0.31; Ta -0.80 0.56 -2.33; Cu -2.19 1.54 -0.30; Ta 2.05 0.49 -2.24; Ta 0.22 -2.10 -2.24; Cu 2.84 2.09 -0.34; Cu -1.03 -3.38 -0.34"}, "other site 2": {"energy_over_the_lowest_site_eV": 0.27, "nearest_neighbours_A": "2 Cu at 2.34, 2 Cu at 2.50, 1 Ta at 2.53", "height_over_the_clean_slab's_outermost_atom_A": 0.68, "most_displaced_atom_of_the_slab": "Cu, by 0.92 Å, with its neighbours 1 Cu at 2.34, 1 Cu at 2.46, 1 Ta at 2.59, 1 Cu at 2.62, 1 Ta at 2.64, 1 Cu at 2.66, 1 Ta at 3.01 Å", "adatom's_Bader_charge_e": -0.27, "adatom's_Hirshfeld_moment_muB": 0.0, "change_in_the_work_function_eV": 0.26, "atoms_around_the_adatom_A": "Cu 0.00 0.00 0.00; Cu 1.86 1.30 -0.56; Cu -1.86 -1.30 -0.56; Cu 2.01 -1.35 -0.63; Cu -2.01 1.35 -0.63; Ta 0.00 0.00 -2.53; Ta 0.97 -2.68 -2.65; Ta -0.98 2.68 -2.65; Ta 2.87 0.03 -2.63; Ta -2.88 -0.03 -2.63"}, "other site 3": {"energy_over_the_lowest_site_eV": 0.325, "nearest_neighbours_A": "2 Cu at 2.34, 1 Cu at 2.50, 1 Cu at 2.51, 1 Ta at 2.54", "height_over_the_clean_slab's_outermost_atom_A": 0.68, "most_displaced_atom_of_the_slab": "Cu, by 0.93 Å, with its neighbours 1 Cu at 2.34, 1 Cu at 2.45, 1 Ta at 2.54, 1 Ta at 2.67, 1 Cu at 2.74, 1 Cu at 2.76, 1 Ta at 3.05 Å", "adatom's_Bader_charge_e": -0.27, "adatom's_Hirshfeld_moment_muB": 0.0, "change_in_the_work_function_eV": 0.25, "atoms_around_the_adatom_A": "Cu 0.00 0.00 0.00; Cu 1.79 1.38 -0.57; Cu -1.81 -1.35 -0.59; Cu -2.06 1.28 -0.62; Cu 2.02 -1.35 -0.61; Ta -0.06 -0.04 -2.53; Ta 2.80 0.00 -2.63; Ta 0.89 -2.71 -2.61; Ta -1.05 2.66 -2.63; Ta -2.94 -0.04 -2.63"}, "rearranged structure": {"energy_over_the_lowest_site_eV": -0.047, "nearest_neighbours_A": "1 Cu at 2.35, 2 Cu at 2.46, 1 Ta at 2.65, 2 Ta at 2.69", "height_over_the_clean_slab's_outermost_atom_A": 0.09, "most_displaced_atom_of_the_slab": "Cu, by 1.60 Å, with its neighbours 1 Cu at 2.35, 2 Cu at 2.37, 1 Ta at 2.52 Å", "adatom's_Bader_charge_e": -0.4, "adatom's_Hirshfeld_moment_muB": 0.0, "change_in_the_work_function_eV": 0.28, "atoms_around_the_adatom_A": "Cu 0.00 0.00 0.00; Cu -1.90 1.34 0.34; Cu 0.84 -2.31 -0.05; Cu 2.46 -0.02 -0.05; Ta 1.27 -0.89 -2.15; Ta -1.56 -0.87 -2.01; Ta 0.30 1.76 -2.01; Cu -2.93 -1.89 -0.08; Cu 0.81 3.40 -0.08; Ta -2.56 1.81 -2.04; Cu -1.73 3.68 -0.01; Cu -4.05 0.41 -0.01; Ta -0.66 -3.56 -1.98; Ta 3.14 1.81 -1.98; Cu 3.39 -2.39 -0.05"}}, "in_the_other_searches": {"RPBE": {"lowest site": {"nearest_neighbours_A": "2 Cu at 2.39, 1 Cu at 2.47, 1 Ta at 2.60", "size_of_the_adatom's_moment_muB": 0.0}, "saddle of the easiest hop": {"nearest_neighbours_A": "1 Cu at 2.36, 1 Cu at 2.39, 1 Cu at 2.62, 1 Ta at 2.66, 1 Ta at 2.69, 1 Ta at 3.03", "size_of_the_adatom's_moment_muB": 0.0}}}, "clean_surface": {"work_function_eV": {"r²SCAN+rVV10": 3.74, "PBEsol": 3.87, "RPBE": 3.55}, "top_layer's_d_band_centre_from_the_Fermi_level_eV": {"r²SCAN+rVV10": {"Cu": -2.91}}}, "free_atom": {"moment_muB": {"r²SCAN+rVV10": 1.0, "PBEsol": 1.0, "RPBE": 1.0}}, "notes_on_the_results": {"doubts": ["The search in r²SCAN+rVV10 ended with a site or path that DFT hadn't converged and that might change a barrier.", "The search met a structure in which the atom has gone beneath the surface, or displaced or reacted with its atoms, and which is 0.05 eV lower in r²SCAN+rVV10. So any barriers are those of a metastable adatom, and the barrier to that structure, which wasn't calculated, may be lower.", "In RPBE a path between sites that is lower than the hop leads down into a rearranged structure, on the corrected potential. It wasn't counted as a hop, so the atom may well sink or react before it hops, and no rates are given.", "The separate search in RPBE gave a lower barrier for hopping in any other direction. Its saddle isn't quite r²SCAN+rVV10's, so the difference may be a missed path's, and not the functional's.", "At the lowest site one of the slab's atoms has moved by 1.0 Å, so the adatom is partly embedded or the surface has buckled under it.", "At the saddle of the hop in the easiest direction an atom far from the adatom has moved by 0.4 Å, so its energy probably depends on the cell's size.", "At the saddle of the hop in another direction an atom far from the adatom has moved by 0.4 Å, so its energy probably depends on the cell's size.", "At the other site 1 an atom far from the adatom has moved by 0.4 Å, so its energy probably depends on the cell's size.", "At the other site 2 an atom far from the adatom has moved by 0.4 Å, so its energy probably depends on the cell's size.", "At the other site 3 an atom far from the adatom has moved by 0.5 Å, so its energy probably depends on the cell's size.", "At the rearranged structure an atom far from the adatom has moved by 0.6 Å, so its energy probably depends on the cell's size."]}, "run_times": ["r²SCAN+rVV10 relaxation of a bulk metal in the DFT code (1 atoms): 12 s on 8 vCPUs (AMD EPYC).", "r²SCAN+rVV10 relaxation of a clean slab (64 atoms): 1,079 s on 16 vCPUs (AMD EPYC).", "search for sites and paths on the learned potential PET-MAD-S v1.6.0 (65 atoms): 728 s on 8 vCPUs (AMD EPYC).", "r²SCAN+rVV10 single points that steer the search in the DFT code, 12 runs (65 atoms): 146 to 691 s each on 16 vCPUs (AMD EPYC, Intel Xeon).", "search for sites and paths on the learned potential PET-MAD-S v1.6.0, corrected to the DFT points so far, 26 runs (65 atoms): 451 to 4,431 s each on 16 vCPUs (AMD EPYC, Intel Xeon).", "search for sites and paths on the learned potential PET-MAD-S v1.6.0, corrected to the DFT points so far, 10 runs (65 atoms): 563 to 1,767 s each on 8 vCPUs (AMD EPYC, Intel Xeon).", "r²SCAN+rVV10 points that settle a minimum, and its search for lower states, in the DFT code, 3 runs (65 atoms): 1,325 to 3,817 s each on 16 vCPUs (AMD EPYC, Intel Xeon).", "r²SCAN+rVV10 points that settle a saddle, and its search for lower states, in the DFT code, 16 runs (65 atoms): 525 to 4,310 s each on 16 vCPUs (AMD EPYC, Intel Xeon).", "r²SCAN+rVV10 single point of a clean slab, with the search for lower states, in the DFT code (64 atoms): 876 s on 16 vCPUs (AMD EPYC).", "r²SCAN+rVV10 states of a free atom in the DFT code (1 atoms): 31 s on 8 vCPUs (AMD EPYC).", "PBEsol relaxation of a bulk metal in the DFT code (1 atoms): 8 s on 8 vCPUs (AMD EPYC).", "PBEsol relaxation of a clean slab, 2 runs (64 atoms): 36 to 366 s each on 16 vCPUs (AMD EPYC).", "PBEsol single point of a clean slab, with the search for lower states, in the DFT code (64 atoms): 456 s on 16 vCPUs (AMD EPYC).", "PBEsol states of a free atom in the DFT code (1 atoms): 11 s on 8 vCPUs (AMD EPYC).", "PBEsol points that settle a minimum, and its search for lower states, in the DFT code, 2 runs (65 atoms): 570 to 1,021 s each on 16 vCPUs (Intel Xeon).", "PBEsol points that settle a saddle, and its search for lower states, in the DFT code, 4 runs (65 atoms): 475 to 1,135 s each on 16 vCPUs (AMD EPYC, Intel Xeon).", "RPBE relaxation of a bulk metal in the DFT code (1 atoms): 9 s on 8 vCPUs (AMD EPYC).", "RPBE relaxation of a clean slab, 2 runs (64 atoms): 37 to 420 s each on 16 vCPUs (AMD EPYC).", "RPBE single point of a clean slab, with the search for lower states, in the DFT code (64 atoms): 1,485 s on 16 vCPUs (Intel Xeon).", "RPBE states of a free atom in the DFT code (1 atoms): 11 s on 8 vCPUs (AMD EPYC).", "RPBE points that settle a minimum, and its search for lower states, in the DFT code, 2 runs (65 atoms): 526 to 836 s each on 16 vCPUs (AMD EPYC, Intel Xeon).", "RPBE points that settle a saddle, and its search for lower states, in the DFT code, 4 runs (65 atoms): 701 to 1,385 s each on 16 vCPUs (AMD EPYC, AMD EPYC 9755, Intel Xeon).", "r²SCAN+rVV10 points that settle a saddle, and its search for lower states, in the DFT code, 5 runs (65 atoms): 73 to 88 s each on one H100.", "r²SCAN+rVV10 points that settle a minimum, and its search for lower states, in the DFT code, 3 runs (65 atoms): 56 to 66 s each on one H100.", "r²SCAN+rVV10 single points that steer the search in the DFT code, 2 runs (65 atoms): 10 to 15 s each on one H100.", "PBEsol points that settle a saddle, and its search for lower states, in the DFT code, 4 runs (65 atoms): 34 to 65 s each on one H100.", "PBEsol points that settle a minimum, and its search for lower states, in the DFT code (65 atoms): 37 s on one H100.", "RPBE points that settle a saddle, and its search for lower states, in the DFT code, 18 runs (65 atoms): 40 to 88 s each on one H100.", "RPBE points that settle a minimum, and its search for lower states, in the DFT code, 7 runs (65 atoms): 42 to 74 s each on one H100.", "RPBE single points that steer the search in the DFT code, 9 runs (65 atoms): 10 to 37 s each on one H100.", "r²SCAN+rVV10 relaxation of a clean slab (64 atoms): 24 s on one H100.", "r²SCAN+rVV10 single point of a clean slab, with the search for lower states, in the DFT code (64 atoms): 55 s on one H100.", "PBEsol relaxation of a clean slab (64 atoms): 15 s on one H100.", "PBEsol single point of a clean slab, with the search for lower states, in the DFT code (64 atoms): 23 s on one H100.", "RPBE relaxation of a clean slab (64 atoms): 15 s on one H100.", "RPBE single point of a clean slab, with the search for lower states, in the DFT code (64 atoms): 29 s on one H100."]}